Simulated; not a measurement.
{"formula": "Mg2Te2O7", "space_group": "Cm", "property": "point defect", "of": {"defect": "S on O's site", "site": ["O", "4b", 0.386, 0.1922, 0.6793]}, "method": {"name": "r²SCAN supercell at one k-point, searched from several starting structures in PBEsol, corrected for its size, and set against HSE06's band edges", "program": "VASP 6.6.1, with our DFT code for the band edges and the permittivity, and pydefect 0.10.1 for the correction"}, "notes": ["Each charge's spin was chosen at a k-point that splits degenerate levels, and in PBEsol unless another came close there, so a higher one may be the true one. An electron that might trap itself beside it wasn't sought. Only the nearest neighbours are listed, so longer bonds may be left out.", "The remaining notes are on the crystal's structure and ground state.", "The gap in r²SCAN is typically 20 to 30% too narrow, by our tests."], "caution": "Some of these results are doubtful; see the notes after them.", "structure": {"cell": {"a": 6.773, "b": 8.132, "c": 5.298, "beta": 96.07}, "sites": [["Mg", "4b", 0, 0.1984, 0], ["Te", "2a", 0.2654, 0, 0.567], ["Te", "2a", 0.7218, 0, 0.371], ["O", "2a", 0.0524, 0, 0.3054], ["O", "2a", 0.0801, 0, 0.8094], ["O", "2a", 0.4293, 0, 0.2801], ["O", "4b", 0.2349, 0.3285, 0.1356], ["O", "4b", 0.386, 0.1922, 0.6793]], "relaxed_in": "r²SCAN", "starting_structure": "a calculated one from the Alexandria database"}, "values": {"stable_charges": null, "transition_levels": null, "formation_energy_with_fermi_level_at_valence_band_top_eV": null, "formation_energy_with_fermi_level_in_mid_gap_eV": null}, "ground_state": {"method": "r²SCAN", "program": "our DFT code", "energy_above_hull_meV_per_atom": 59, "magnetic_order": "none"}, "notes_on_the_results": {"notes": ["Charges from +4 to −2 were calculated, in a supercell of 66 atoms whose images lie 9.7 Å apart. There, at one mean-value k-point, away from Γ, VASP relaxed 29 defect structures with PBEsol, and then, with r²SCAN, the best at each charge that the defect held. A relaxation stops, often at its first step in the second functional, once it is predicted to gain under 4 meV more in the first or 8 meV in the second, and that gain is counted. One that runs out of steps may have up to 50 meV left. The size correction (after Kumagai and Oba) uses a static permittivity of 6.9 to 15.8 by axis. Of three sites it is on the one that is lowest at a charge of 0, by 0.85 and 1.38 eV in PBEsol. Its other charges were started only there, and on another site its levels may differ. Of the five sites that O has, only three were calculated.", "The band edges are HSE06's, by our DFT code, 4.5 eV apart. Aligned by the mean electrostatic potential, HSE06's valence-band top lies 0.63 eV below r²SCAN's, and its conduction-band bottom 0.38 eV above r²SCAN's, whose gap is 3.48 eV with the supercell's settings. These values leave out spin–orbit coupling, which hardly changes the ground state's gap. Unless it is said below, a deep level stays put while those edges move, so its depth changes by that edge's shift.", "The defect's levels aren't settled, since at a charge of +4 the whole cell rearranged. Started from the same rearrangement, the perfect supercell gains nothing that matters in PBEsol, so the rearrangement is the defect's own, and reaches too far for this cell.", "The study goes on without counting those runs of the defect, so none of the numbers below is settled. As the Fermi level rises through the gap, the defect's charge goes from +4 to +3, then +1, then 0, then −2. (+4/+3) lies 0.29 eV above the valence-band top and 4.20 eV below the conduction-band bottom. (+3/+1) isn't settled: it comes out 0.82 eV above the valence-band top and 3.66 eV below the conduction-band bottom, but would move towards the trapped hole's level by as much as that one is too deep, divided by its change of charge. The crossing (+3/0) doesn't depend on that, and lies 0.94 eV above the valence-band top. (+1/0) lies 1.17 eV above the valence-band top and 3.32 eV below the conduction-band bottom: its hole traps itself on and around one S (one with 1 Mg and 1 Te neighbours). That comes from the closed shell's own orbital, counted from the band edge, which avoids the self-interaction that spreads such a carrier. This level moves with that edge, so HSE06's shift is no part of its depth. (0/−2) lies 3.23 eV above the valence-band top and 1.26 eV below the conduction-band bottom. It takes more than one electron at once (negative U), and there the charge −1 lies 0.55 eV higher.", "At a charge of 0, it has 1 Te at 2.26 Å and 1 Mg at 2.44 Å, where O had 1 Te at 1.83 Å and 1 Mg at 2.00 Å, and lies 0.4 Å off the site. At a charge of −2, it has 3 Te at 2.43 to 2.92 Å, 1 Mg at 2.52 Å and 2 O at 2.77 to 2.89 Å, where O had 1 Te at 1.83 Å, 1 Mg at 2.00 Å and 1 O at 2.88 Å, and lies 1.4 Å off the site, and one O atom has moved 1.0 Å away from the defect's site. At a charge of +3, with one unpaired electron and 59% of the atoms' spin on one S, it has 1 O at 1.62 Å, where O had 1 Te at 1.83 Å and 1 Mg at 2.00 Å (of which 1 Mg is now 2.66 Å away and 1 Te is now 3.14 Å away), and lies 0.6 Å off the site, and one Te atom has moved 1.2 Å away from the defect's site. At a charge of +4, with two unpaired electrons and 54% of the atoms' spin on one S, it has 1 O at 1.53 Å, where O had 1 Te at 1.83 Å and 1 Mg at 2.00 Å (of which 1 Mg is now 2.73 Å away and 1 Te is now 3.10 Å away), and lies 0.4 Å off the site, and one Te atom has moved 1.4 Å away from the defect's site. At a charge of +1 the defect has the trapped hole. 47% of its orbital is on one S, with 38% on one O nearby. The S's bond to Te, of 2.26 Å, lengthens by 0.02 Å, and its bond to Mg, of 2.44 Å, lengthens by 0.08 Å.", "Formation energy, not settled: 5.13 eV with the Fermi level in mid-gap (2.02 eV at the valence-band top and 2.60 eV at the conduction-band bottom), with chemical potentials, counted from the elements at 0 K, of −3.44 eV for S and −0.98 eV for O, in equilibrium with solid MgTeO₄ from the Materials Project, solid Mg₃TeO₆ from the Materials Project, solid Mg₂Te₃O₈ from the Materials Project and solid MgSO₄ from the Materials Project. By these energies the crystal can't form from O₂ at 1000 K and 1 bar (−1.10 eV for O), so, of the growths that its competing phases allow, the one that needs the least of that gas is taken, whether or not it is the best. These energies put the crystal 59 meV per atom above its competing phases of other formulas, so it is taken as level with them, which narrows the chemical potentials' range or fixes them.", "At a charge of +1 the defect can capture an electron from the conduction-band bottom, which frees 3.32 eV. Its luminescence isn't settled, since its levels aren't, so these numbers are only for information. The atoms then move, by 3.7 amu^½ Å in mass-weighted distance, and give 1.37 eV to phonons, so the emission peaks at 1.94 eV. Of that relaxation, 0.38 eV is the correction for the cell's size, mostly for the ions' polarisation beyond it. The motion and its forces are only those within the cell. By the forces that set off that motion, the phonons' mean energy is 47 meV, and so the Huang–Rhys factor is 29. That makes the band 0.60 eV wide at half its height in the cold, and 0.71 eV at 300 K. The two states' parabolas cross 0.69 eV up, which is the classical barrier to capture without light. Any error in HSE06's gap passes into these energies.", "At a charge of +4 at least one starting structure didn't settle, or rearranged the whole cell, and is left out. That near the valence-band top, and at so high a charge, (+4/+3) may not lie in the gap at all, given the error of the correction for the cell's size."], "on_the_method": {"known_error": "This sort of defect wasn't checked systematically, but donors' levels deeper than 0.1 eV were 0.4 eV from measured ones on average, and anion vacancies' 0.6 eV; formation energies were 0.5 eV off for Schottky and Frenkel pairs, nearly all in halides, and a like calculation of neutral oxygen vacancies was 0.8 eV off."}}, "run_times": {"this_property": ["Our DFT code, r²SCAN single point (11 atoms, 75 k-points): 12 s on 4 vCPUs (Intel Xeon).", "Our DFT code, HSE06 single point with band energies (11 atoms, 42 k-points, bands at 1 k-point): 25 s on 16 vCPUs (AMD EPYC).", "Our DFT code, r²SCAN single point with band energies (11 atoms, 144 k-points, bands at 4 k-points): 15 s on 4 vCPUs (Intel Xeon).", "Our DFT code, r²SCAN DFPT Γ-point phonons, permittivity and Born charges with their ground state (11 atoms, 75 k-points, further k-points of its own for the field's response): 18 s on 16 vCPUs (AMD EPYC).", "pydefect, finite-size charge corrections, 39 runs: 2 to 5 s each on 4 vCPUs, summing to 1.7 min.", "Its runs, timed or not, include those on the perfect crystal, and any on an element, but not those behind its hull of competing phases."]}}